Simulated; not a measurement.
{"step": "CH2OH* → CHOH* + H*", "face": "NiSi₂(111)", "about": "Part of a network of reactions for the thermal atomic layer deposition of NiSi2 on itself. The slab was cut from the crystal at rev-vdW-DF2's lattice (a = 5.437 Å), and is 10.9 Å thick, with its lowest 50% of atoms held and Si outermost. In rev-vdW-DF2 it had the lowest surface energy of 18 endings of 9 low-index faces that aren't polar, each in its smallest cell, at chemical potentials midway between those of the film's equilibria with its two neighbouring solids. In rev-vdW-DF2's tests of this slab with Cl, CO and an adatom, a finer k-mesh than the energies' moved an energy of adsorption by up to 0.02 eV (2.5%), a wider cell (where the site was the same) by 0.009 eV (1.1%), and more held layers by 0.01 eV (1.2%), where the percentages are of those energies' mean size.", "method": "Plane-wave PAW DFT in our DFT code. rev-vdW-DF2 made the structures and vibrations, from starts that learned potentials proposed, and r²SCAN+rVV10, optB88-vdW and RPBE are single points on those structures. optB88-vdW is close kin to rev-vdW-DF2, so their agreement shows little, and RPBE has no dispersion, so it binds large fragments too weakly. A star marks what is adsorbed. Each fragment is alone in its cell on a clean face, where a film that grows is crowded and rough. Energies are electronic, with no zero-point energy unless they say so. The slab is Ni36Si72, with its lowest 54 atoms held, in a cell of 1.15 nm² by 27.5 Å, with a dipole correction. Its k-mesh is 2×2 shifted for structures and 3×3 shifted for energies, which are extrapolated from a Gaussian smearing of 0.2 eV. Each energy had a search for lower electronic states. rev-vdW-DF2's also tested for a magnet, and the other methods have spin only where it found one. Wavenumbers are with the slab held still, so by the reduced mass the stretch of a bond to one of its atoms is too low, by up to about half where that atom is much the lighter. Reactants and products are each at their lowest found, and apart, from runs that aren't among those timed here. Atoms count as bonded within 1.22 times the sum of their covalent radii plus 0.1 Å, and hollows of different stacking aren't told apart.", "search": "The learned potential PET-MAD began 18 scans and 40 guesses with the bonds half made, and refined the lowest, which it also tried at 24 other places. Another learned potential climbed from 32 copies of the lowest tops. DFT tried 4 of the lowest paths, and a lower one may exist. Moves between sites and conformers are taken to be faster than the step. One calculator jumped between all these structures, which is the likely cause of any warning on its trajectory's energy.", "known_errors": ["Against 15 barriers of small molecules on Ru, Rh, Ir and NiAl, derived from measurements (three are those of functionals that match molecular beams, one of them RPBE), the mean absolute error was 0.41 eV (46% of the mean size) in rev-vdW-DF2, 0.50 (55%) in r²SCAN+rVV10, 0.35 (39%) in optB88-vdW and 0.16 (18%) in RPBE. On average rev-vdW-DF2 put the 7 from the gas 0.56 eV (77%) too low, the 5 splittings on the surface 0.29 eV (31%) too low and the 3 recombinations 0.28 eV (22%) too high. In rev-vdW-DF2, 29 differences between them of over 0.2 eV (0.87 on average) were 58% off, and 86% had the right sign. So rev-vdW-DF2 missed our pass mark (0.2 eV and 25%, with differences under 50% off and 85% right in sign). RPBE met it. Trends between faces are barely tested. No measured case had a halogen, a precursor or a large ligand, or was on Mo or a silicide.", "A random 162 steps were searched again on PET-MAD alone, about three times as hard and from another seed. In rev-vdW-DF2 its top was over 0.1 eV lower (about 14% of a typical barrier) in 24, and that much higher in 11. Only 10 of the lower ones were converged saddles that lead to the products, and those were at most 0.5 eV lower.", "As a test of the program alone, VASP made r²SCAN+rVV10 single points on the same structures for 1099 steps of smaller fragments without spin. Its barriers differed from our DFT code's by a mean 0.004 eV (0.6% of their mean size), and by at most 0.03."], "outcome": "The top is a saddle that was converged on DFT's forces, with a negative curvature along its mode. DFT relaxations from its two sides gave the structures before and after it. Those could stop at 0.05 eV/Å, so either may be a shelf and no true minimum.", "top_above_the_reactants_eV": {"rev-vdW-DF2": 1.45, "r²SCAN+rVV10": 1.58, "optB88-vdW": 1.46, "RPBE": 1.51, "range": "0.13 eV, 9% of their mean size (0.13 eV without RPBE)"}, "reaction_energy_eV": {"rev-vdW-DF2": 0.83, "r²SCAN+rVV10": 0.83, "optB88-vdW": 0.84, "RPBE": 0.93, "range": "0.10 eV, 12% of their mean size (0.01 eV without RPBE)", "signs": "agree"}, "rates": {"about": "By transition-state theory, at kT/h over the highest in free energy of the top and the two sides, with no tunnelling, diffusion or count of equivalent paths. Where two fragments meet, a constant is per site, and is to be multiplied by both coverages. The adsorbate's atoms vibrate harmonically on a rigid slab, with imaginary modes and those under 50 cm⁻¹ raised to that, which understates the entropy of what is loosely bound.", "°C": [200, 300, 400], "forward": {"rev-vdW-DF2_zero_point_change_to_the_top_eV": -0.17, "rev-vdW-DF2_prefactor_over_the_top_at_300_°C_per_s": "2.8e+12", "log10_rate_constant_per_s": {"rev-vdW-DF2": [-1.2, 1.2, 2.9], "r²SCAN+rVV10": [-2.6, 0.0, 1.9], "optB88-vdW": [-1.4, 1.1, 2.8], "RPBE": [-1.9, 0.6, 2.4], "range": [1.4, 1.2, 1.0], "range_without_RPBE": [1.4, 1.2, 1.0]}}, "backward": {"rev-vdW-DF2_zero_point_change_to_the_top_eV": -0.06, "rev-vdW-DF2_prefactor_over_the_top_at_300_°C_per_s": "6.4e+12", "log10_rate_constant_per_s": {"rev-vdW-DF2": [6.8, 7.9, 8.7], "r²SCAN+rVV10": [5.5, 6.8, 7.7], "optB88-vdW": [6.7, 7.8, 8.6], "RPBE": [7.2, 8.2, 8.9], "range": [1.7, 1.4, 1.2], "range_without_RPBE": [1.3, 1.1, 1.0]}}}, "in_rev-vdW-DF2": {"apart": {"CH2OH*": "C to 1 Si", "CHOH*": "C to 1 Si", "H*": "H to 1 Si"}, "along_the_path": {"before": {"eV_against_the_top_on_the_structures_mesh": -1.44, "parting_C1–H3_Å": 1.11, "bonded": "C to 1 Si"}, "top": {"eV_against_the_top_on_the_structures_mesh": 0.0, "parting_C1–H3_Å": 1.91, "bonded": "C to 1 Si; H to 1 Si"}, "after": {"eV_against_the_top_on_the_structures_mesh": -0.69, "parting_C1–H3_Å": 3.1, "bonded": "C to 1 Si; H to 1 Si"}}, "at_the_top": {"bonds_to_the_slab_Å": {"C1–Si(s)": [1.9], "H3–Si(s)": [1.62]}, "own_bonds_Å": {"C1–H2": 1.1, "C1–O4": 1.33, "O4–H5": 0.99}, "bader_charge_e": -0.91, "bader_charges_e": {"C1": -0.03, "H2": 0.07, "H3": -0.44, "O4": -1.06, "H5": 0.54}, "work_function_eV": {"clean": 4.74, "with_it": 4.66}, "largest_move_of_a_slab_atom_Å": 0.22, "wavenumbers_cm-1": "720i 83 100 272 296 519 570 680 851 1143 1211 1361 1409 3005 3292", "structure_Å": "C1 0.00 0.00 1.79; H2 0.67 -0.65 2.37; H3 -0.91 -1.62 1.36; O4 -0.79 0.72 2.59; H5 -1.33 1.33 2.03; Si(s) 0.49 0.57 0.04; Si(s) -1.30 -2.51 0.06"}}, "run_times": ["a search for a fragment's poses with the learned potential PET-MAD (113 atoms): 315 s on 16 vCPUs (AMD EPYC).", "a search for a step's saddles with the learned potential PET-MAD (113 atoms): 2,137 s on 16 vCPUs (AMD EPYC).", "rev-vdW-DF2 search for a saddle and its ends in our DFT code, with the learned potential PET-MAD choosing the steps, 2 runs (113 atoms): 588 to 682 s each on 16 vCPUs (AMD EPYC).", "rev-vdW-DF2 relaxation of a slab in our DFT code (108 atoms): 33 s on 16 vCPUs (AMD EPYC).", "rev-vdW-DF2 single point on a slab in our DFT code, with a search for lower electronic states, 3 runs (108 to 113 atoms): 26 to 305 s each on 16 vCPUs (AMD EPYC).", "r²SCAN+rVV10 single point on a slab in our DFT code, with a search for lower electronic states, 2 runs (108 to 113 atoms): 128 to 209 s each on 16 vCPUs (AMD EPYC).", "optB88-vdW single point on a slab in our DFT code, with a search for lower electronic states, 2 runs (108 to 113 atoms): 47 to 50 s each on 16 vCPUs (AMD EPYC).", "RPBE single point on a slab in our DFT code, with a search for lower electronic states, 2 runs (108 to 113 atoms): 45 to 48 s each on 16 vCPUs (AMD EPYC).", "searches for saddles and their ends with a learned potential, and not DFT (113 atoms): 14 s on one shared H100.", "rev-vdW-DF2 force constants of an adsorbate by finite differences in our DFT code (113 atoms): 393 s on 16 vCPUs (AMD EPYC)."]}